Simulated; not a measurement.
{"material": "amorphous Ge₃₂Sb₂₆Te₂₈Se₁₄", "family": "selector and phase-change alloys", "design": {"base": "Ge", "second": "Se", "second_percent": 14, "third": "Te", "third_percent": 28, "fourth": "Sb", "fourth_percent": 26}, "nominal_atomic_percent": {"Ge": 32.0, "Sb": 26.0, "Se": 14.0, "Te": 28.0}, "method": "One cell of this glass, which learned potentials quenched from the melt and DFT then relaxed. One cell's values scatter about the glass's. The melts were cooled under a load, which was chosen to bring six trial glasses near their measured densities. So fast a quench leaves more disorder than a real glass has, and the composition may really crystallise or unmix. VASP then calculated the cells in r²SCAN+rVV10 at one k-point, without spin. A cell counts as relaxed if no force is over 0.15 eV/Å. A learned potential proposes how the ions follow a strain or a field, and directions in which it slides are pinned. That can leave one cell's modulus a fifth too high. The moduli are Voigt's averages, an upper bound. Neighbours are counted within 0.4 Å of the sum of their covalent radii but not across four-membered rings, and their means are over the atoms. The mean bond length averages each kind of bond's median. The formation energy is from the elements' crystals and molecules, whose runs had their own cutoff and k-meshes, with no correction. The electrons' responses are plain r²SCAN's. The spectrum is of independent electrons on a finer mesh, with the empty bands raised by HSE06's shift. Tauc's line is fitted where α is 100,000 to 400,000 per cm. The index is at 1550 nm, from that spectrum alone. The index leaves out the defects' absorption, below the Tauc gap or under 0.25 eV in r²SCAN. A nearly gapless cell's index can be a fifth from the others'.", "check_against_measurements": {"summary": "Against measurements on chalcogenide films and glasses, this method's mean error, and its root-mean-square error in a change, were: density 3% low and 4% (32 cases, and 1 with no value); Young's modulus 14% low and 20% (32 cases); index 7% high and 11% (18 cases); dielectric constant κ 4% high and 24% (8 cases, and 2 with no value); Tauc gap 22% low and 29% (27 cases). Over amorphous materials of all sorts, they were 1% high and 2% for 50 bond lengths, and 1% high and 13% for 53 coordination numbers. Between like materials the Tauc gap did no better than predicting no change. There were too few cases to judge dielectric constant κ. No formation energy or thermal conductivity was compared.", "properties": {"density": {"bar": "met", "least_change_taken_as_resolved": "10%"}, "Young's modulus": {"bar": "missed, with an error in a change of 20%, against a bar of 13% and 44% for predicting no change", "least_change_taken_as_resolved": "22%"}, "refractive index": {"bar": "missed, with an error in a change of 11%, against a bar of 3.5% and 22% for predicting no change", "least_change_taken_as_resolved": "13%"}, "mean bond length": {"bar": "missed, with an error in a change of 2.7% among films, against a bar of 2% and 22% for predicting no change", "least_change_taken_as_resolved": "4%"}, "mean coordination number": {"bar": "missed, with an error in a change of 13% (15% among films), against a bar of 10% and 69% for predicting no change", "least_change_taken_as_resolved": "17%"}}, "failed": {"Tauc gap, between like materials": "an error in a change of 29%, against a bar of 9% and 24% for predicting no change"}}, "atoms_in_the_cell": {"Ge": 32, "Sb": 26, "Se": 14, "Te": 28}, "density_g_per_cm3": 5.597, "youngs_modulus_gpa": 25.314, "mean_coordination": 3.1, "mean_bond_length_angstrom": 2.719, "formation_energy_ev_per_atom": 0.029, "bulk_modulus_gpa": 21.842, "shear_modulus_gpa": 9.685, "failures": [], "structure_from_the_learned_potential": {"cubic_cell_side_angstrom": 14.318, "positions_angstrom": {"Ge": [[11.209, 12.174, 12.937], [3.445, 14.009, 2.93], [4.953, 4.806, 12.172], [0.261, 1.52, 13.528], [7.377, 11.061, 8.932], [9.118, 1.133, 10.869], [6.128, 1.008, 0.029], [6.768, 5.513, 7.616], [12.916, 14.101, 10.444], [1.342, 4.519, 13.771], [6.878, 8.108, 6.62], [3.548, 13.868, 8.467], [5.273, 3.419, 2.403], [8.855, 11.248, 5.472], [3.257, 8.27, 14.181], [0.358, 0.059, 6.61], [0.833, 5.838, 9.708], [4.388, 10.638, 6.226], [12.433, 4.644, 0.581], [5.851, 1.466, 8.947], [11.078, 13.739, 4.281], [4.276, 6.363, 9.117], [4.564, 6.125, 2.987], [10.145, 11.276, 0.841], [11.951, 8.425, 13.694], [13.695, 2.058, 3.255], [2.288, 0.759, 0.851], [12.896, 2.227, 0.89], [2.996, 1.632, 4.565], [1.178, 9.645, 13.584], [7.919, 7.032, 4.545], [7.367, 12.733, 7.033]], "Sb": [[10.488, 1.05, 0.634], [5.753, 11.565, 12.701], [1.043, 7.851, 6.346], [13.553, 3.368, 9.017], [7.803, 12.061, 1.82], [9.775, 8.55, 0.903], [12.587, 5.405, 4.739], [7.95, 13.538, 13.731], [9.642, 2.38, 8.461], [11.94, 5.994, 12.583], [12.332, 0.898, 7.923], [9.321, 2.652, 2.718], [4.285, 10.739, 2.251], [10.799, 6.562, 6.689], [1.757, 12.813, 11.947], [1.471, 3.726, 3.817], [4.408, 4.514, 6.789], [11.845, 9.996, 11.506], [0.415, 10.316, 11.095], [12.719, 10.055, 5.217], [8.119, 10.517, 11.444], [1.39, 10.62, 5.309], [9.72, 2.866, 12.848], [5.767, 9.288, 0.19], [7.984, 7.709, 10.683], [11.458, 2.079, 4.723]], "Se": [[2.425, 1.407, 6.935], [5.057, 13.002, 6.33], [6.851, 6.806, 2.402], [3.521, 5.799, 14.095], [7.645, 0.825, 7.274], [5.173, 2.78, 4.909], [13.734, 9.141, 0.791], [5.702, 0.83, 2.39], [5.439, 9.652, 8.345], [6.831, 0.346, 10.884], [2.871, 3.075, 1.534], [13.772, 7.624, 4.01], [10.342, 13.329, 10.879], [0.165, 5.564, 1.385]], "Te": [[2.978, 4.244, 10.233], [2.1, 11.706, 0.699], [0.33, 13.967, 3.94], [12.067, 12.021, 2.499], [0.399, 6.615, 12.225], [5.258, 7.444, 11.369], [3.852, 11.388, 10.544], [10.373, 5.281, 2.037], [11.211, 4.999, 9.149], [0.331, 4.601, 6.543], [3.9, 0.886, 13.052], [2.82, 8.258, 2.494], [8.602, 4.631, 5.692], [12.932, 8.62, 7.71], [11.394, 12.479, 6.575], [12.498, 2.219, 11.589], [9.138, 9.524, 7.698], [2.263, 8.127, 9.096], [8.492, 13.914, 3.867], [10.086, 8.497, 4.107], [7.104, 3.418, 14.147], [6.428, 10.023, 4.586], [1.411, 0.64, 10.141], [4.275, 7.025, 5.529], [13.521, 13.268, 13.653], [7.115, 3.866, 9.703], [8.741, 6.615, 13.126], [1.232, 12.081, 7.735]]}}, "structure_relaxed_by_dft": {"cubic_cell_side_angstrom": 14.449, "positions_angstrom": {"Ge": [[11.377, 12.414, 13.106], [3.32, 14.137, 3.073], [4.976, 4.956, 12.288], [0.31, 1.602, 13.597], [7.282, 11.073, 9.021], [9.121, 0.994, 11.106], [6.096, 0.849, 0.047], [7.07, 5.567, 7.636], [13.043, 14.38, 10.536], [1.375, 4.64, 13.866], [6.997, 8.245, 6.619], [3.541, 13.85, 8.597], [5.289, 3.311, 2.409], [8.935, 11.452, 5.611], [3.375, 8.365, 14.272], [0.401, 0.144, 6.664], [0.796, 5.932, 9.826], [4.424, 10.723, 6.161], [12.6, 4.718, 0.556], [5.804, 1.423, 9.181], [11.15, 13.934, 4.381], [4.281, 6.392, 9.181], [4.602, 6.093, 3.056], [10.347, 11.604, 0.954], [11.999, 8.515, 13.853], [13.787, 2.201, 3.267], [2.24, 0.777, 0.911], [13.066, 2.304, 0.86], [2.995, 1.726, 4.651], [1.146, 9.639, 13.779], [8.103, 7.091, 4.508], [7.363, 12.824, 7.18]], "Sb": [[10.719, 1.06, 0.712], [5.857, 11.515, 12.953], [1.077, 8.001, 6.367], [13.808, 3.415, 8.983], [7.942, 12.168, 1.998], [9.703, 8.987, 0.784], [12.717, 5.534, 4.795], [7.865, 13.432, 13.901], [9.574, 2.269, 8.689], [11.958, 6.057, 12.695], [12.568, 0.977, 7.92], [9.461, 2.714, 2.684], [4.405, 10.769, 2.245], [10.96, 6.623, 6.832], [1.788, 12.725, 11.963], [1.494, 3.812, 3.754], [4.622, 4.589, 6.933], [11.931, 10.164, 11.699], [0.329, 10.27, 11.258], [12.751, 10.184, 5.237], [8.17, 10.557, 11.498], [1.265, 10.773, 5.294], [9.772, 2.773, 13.044], [5.992, 9.267, 0.323], [8.111, 7.702, 10.812], [11.533, 2.163, 4.747]], "Se": [[2.384, 1.504, 7.02], [5.071, 13.112, 6.397], [6.935, 6.545, 2.459], [3.605, 5.897, 14.204], [7.59, 0.823, 7.448], [5.206, 2.8, 5.001], [13.753, 9.262, 0.842], [5.625, 0.757, 2.406], [5.372, 9.707, 8.319], [6.81, 0.246, 11.089], [2.843, 3.101, 1.48], [13.936, 7.714, 4.057], [10.475, 13.425, 10.964], [0.203, 5.688, 1.371]], "Te": [[2.966, 4.319, 10.403], [2.157, 11.739, 0.646], [0.296, 14.214, 4.039], [12.278, 12.323, 2.593], [0.321, 6.743, 12.349], [5.346, 7.579, 11.386], [3.935, 11.56, 10.426], [10.494, 5.283, 1.984], [11.436, 5.052, 9.144], [0.377, 4.684, 6.532], [3.854, 0.785, 13.226], [2.93, 8.333, 2.498], [8.804, 4.646, 5.739], [13.105, 8.74, 7.768], [11.506, 12.593, 6.654], [12.551, 2.384, 11.62], [9.211, 9.677, 7.805], [2.297, 8.168, 9.19], [8.559, 14.116, 3.966], [10.159, 8.681, 3.608], [7.113, 3.246, 14.274], [6.558, 10.09, 4.591], [1.42, 0.56, 10.304], [4.371, 7.045, 5.564], [13.758, 13.476, 13.702], [7.315, 3.784, 9.73], [8.77, 6.464, 13.224], [1.198, 12.262, 7.73]]}}, "run_times": ["melt and quench on a learned NEP in LAMMPS, and an anneal on PET-MAD-S 1.6, 6 runs (100 atoms): 694 to 1,332 s each on 4 vCPUs (AMD EPYC, Intel Xeon).", "r²SCAN+rVV10 relaxation in VASP, 6 runs (100 atoms): 519 to 1,169 s each on 16 vCPUs (AMD EPYC).", "r²SCAN response to a field in VASP, with no result, 3 runs: 57 to 154 s each on 16 vCPUs (AMD EPYC, Intel Xeon).", "r²SCAN+rVV10 elastic constants in VASP, 6 runs (100 atoms): 714 to 1,047 s each on 16 vCPUs (AMD EPYC).", "HSE06 levels in VASP, 4 runs (100 atoms): 141 to 250 s each on 16 vCPUs (AMD EPYC, Intel Xeon).", "r²SCAN optical spectrum in VASP, 4 runs (100 atoms): 375 to 1,106 s each on 16 vCPUs (AMD EPYC, Intel Xeon).", "r²SCAN response to a field in VASP (100 atoms): 3,101 s on 16 vCPUs (AMD EPYC).", "r²SCAN+rVV10 force constants in VASP (100 atoms): 501 s on 16 vCPUs (Intel Xeon)."]}